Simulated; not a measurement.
{"formula": "NiGeF6", "space_group": "P-31c", "property": "band gap and magnetic moments under pressure", "method": {"name": "r²SCAN+U (U = 2.4 eV on Ni), from cells of slightly less and more volume with the shape and atoms relaxed, at 0 K", "program": "dft", "known_error": "In our tests of r²SCAN on nine mostly stiff crystals without moments, the gap's dE/d ln V was on average 1.0 eV from the measured one and its dE/dP 7 meV per GPa, though a soft crystal's error per GPa can be many times that, and those tests say nothing of a magnet's slopes."}, "notes": ["The remaining notes are on the crystal's structure and ground state.", "In our tests on five chlorides and bromides, the gap in r²SCAN with a U was up to 1.5 eV too narrow. We have tested no fluoride, whose gap may be several eV too narrow.", "r²SCAN+U can choose the wrong magnetic order, or give one to a crystal that really has none."], "caution": "The crystal's structure or ground state is in some doubt; see the notes after the results.", "values": {"gap_slope_with_pressure_meV_per_GPa": 33.1, "gap_slope_with_log_volume_eV": -1.97, "least_direct_gap_slope_with_log_volume_eV": -1.76, "log_moment_slope_with_log_volume": -0.03, "hydrostatic_bulk_modulus_GPa": 59.4}, "structure": {"cell": {"a": 4.785, "c": 8.95}, "sites": [["Ni", "2c", "1/3", "2/3", 0.25], ["Ge", "2b", 0, 0, 0], ["F", "12i", 0.011, 0.313, 0.1166]], "relaxed_in": "r²SCAN+U (U = 2.4 eV on Ni)", "starting_structure": "a calculated one from the Alexandria database"}, "ground_state": {"method": "r²SCAN+U", "program": "dft", "energy_above_hull_meV_per_atom": 15, "band_gap_eV": 5.26, "magnetic_order": "antiferromagnetic"}, "notes_on_the_results": {"notes": ["With 2% less and more volume (steps of 0.02 in ln V), and the shape and atoms relaxed, in the same magnetic order, the pressure changes by +1.28 and −1.10 GPa, which is a bulk modulus of 59.4 GPa. Each 1% of volume changes a by 0.41% and c by 0.18%.", "The r²SCAN+U gap changes by +37 meV when squeezed and by −41 meV when stretched, so dE/d ln V is −1.97 eV and dE/dP is 33.1 meV per GPa.", "The least direct gap changes by +35 meV when squeezed and by −35 meV when stretched, so its dE/d ln V is −1.76 eV and its dE/dP is 29.7 meV per GPa.", "The integral of the spin density's size, which is 0.25 μB per atom, changes by +0.07% when squeezed and by −0.07% when stretched, so d ln m/d ln V is −0.03.", "The remaining notes are on the crystal's structure and ground state.", "The crystal lies 15 meV per atom above another structure of this formula, one built by analogy with a form of NiSnF₆, in space group R-3."]}, "run_times": {"this_property": ["r²SCAN+U relaxation in a fixed cell, 5 runs (16 atoms, 320 k-points, spin-polarised): from 17 s (1 step) to 45 s (4 steps) on 16 vCPUs (AMD EPYC), summing to 2.6 min.", "r²SCAN+U single point with band energies, 3 runs (16 atoms, 320 k-points, bands at 29 k-points, spin-polarised): 15 to 17 s each on 16 vCPUs (AMD EPYC), summing to 47 s.", "Together these used 54 vCPU-minutes."]}}